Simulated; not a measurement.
{"formula": "CaRuF5", "space_group": "C2/c", "property": "effective masses", "method": {"name": "r²SCAN without spin–orbit coupling or phonons, as the bare bands' conductivity masses, averaged over each edge's carriers at 300 K", "program": "The DFT code and BoltzTraP2 26.3.1"}, "notes": ["A carrier's mass is the harmonic mean over directions.", "The distance to the next band is the least at one k-point, among the states within 0.1 eV of the edge.", "The moments are held in their order, which a real crystal may have lost at 300 K. Another order, even of nearly the same energy, can halve or double a heavy mass.", "Values are capped at 50 mₑ. A heavier mass is only rough, and the interpolation's noise can make it far too light.", "The remaining notes are on the crystal's structure and ground state.", "r²SCAN can choose the wrong magnetic order, or give one to a crystal that really has none."], "caution": "Some of these results are doubtful; see the notes after them.", "values": {"electron_mass_mₑ": "over 50", "electron_masses_by_direction_mₑ": {"along b": 31, "along [101]": "over 50", "at 11° from [10−1]": "over 50"}, "electron_density_of_states_mass_mₑ": 34, "effective_density_of_conduction_states_at_300_K_per_cm3": 5.1e+21, "distance_to_the_next_conduction_band_of_its_spin_eV": 0.0, "hole_mass_mₑ": 6.5, "hole_masses_by_direction_mₑ": {"along c": 2.3, "normal to the bc plane": "over 50", "along b": "over 50"}, "hole_density_of_states_mass_mₑ": 13, "effective_density_of_valence_states_at_300_K_per_cm3": 1.2e+21, "distance_to_the_next_valence_band_of_its_spin_eV": 0.0}, "structure": {"cell": {"a": 9.15, "b": 6.576, "c": 7.714, "beta": 114.95}, "sites": [["Ca", "4e", 0, 0.4579, 0.25], ["Ru", "4a", 0, 0, 0], ["F", "4e", 0, 0.1017, 0.25], ["F", "8f", 0.0106, 0.2995, 0.9697], ["F", "8f", 0.2351, 0.0201, 0.6216]], "relaxed_in": "r²SCAN", "starting_structure": "a calculated one from the Open Quantum Materials Database"}, "ground_state": {"method": "r²SCAN", "program": "dft", "energy_above_hull_meV_per_atom": 35, "magnetic_order": "antiferromagnetic"}, "notes_on_the_results": {"notes": ["Electrons: 31.3 mₑ along b, 150 along [101] and over 3600 at 11° from [10−1], with a harmonic mean of 77. Their density-of-states mass, with all bands and valleys, is 34.4 mₑ. At the edge's own wavevector, the next band of its spin lies 0.01 eV higher. Among the states within 0.1 eV of the edge, that vertical distance falls to zero.", "Holes: 2.26 mₑ along c, 82 normal to the bc plane and 250 along b, with a harmonic mean of 6.53. Their density-of-states mass, with all bands and valleys, is 13.2 mₑ. At the edge's own wavevector, the next band of its spin lies 0.03 eV lower. Among the states within 0.1 eV of the edge, that vertical distance falls to zero.", "The gap of these bands, 0.81 eV, is well under HSE06's, 2.67, so their edges may be other states than the real ones, or have other shapes.", "The magnetic cell is twice as large as the crystal's primitive cell. That folds the bands, so the next band can be the same one, brought from another wavevector.", "The remaining notes are on the crystal's structure and ground state.", "The crystal's relaxation moved far from the starting structure.", "Without a U, the gap in r²SCAN of a compound with moments on an open d shell can be several times too narrow.", "The ground state leaves out spin–orbit coupling, which is strong on Ru, and can change or remove the moments, and with them the order and any gap."], "on_the_method": {"known_error": "We have no test on magnets or on bands as narrow as its electrons' and holes', whose masses depend strongly on the functional, and whose real carriers often hop as small polarons."}}, "run_times": {"this_property": ["r²SCAN single point with band energies, 5 runs (28 atoms, 96 k-points, spin-polarised): from 21 s (bands at 1 k-point) to 1.8 min (bands at 320 k-points) on 16 vCPUs (AMD EPYC), summing to 5.8 min.", "BoltzTraP2, band interpolation and Boltzmann transport (28 atoms, 8 bands, 279 irreducible k-points): 4 s on 4 vCPUs (Intel Xeon).", "Together these used 94 vCPU-minutes."]}}